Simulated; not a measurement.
{"formula": "Rb2PdBr6", "space_group": "Fm-3m", "property": "Seebeck coefficient against doping and temperature", "of": {"carriers": "electrons"}, "method": {"name": "Boltzmann equation at a constant relaxation time, on HSE06's bands with spin–orbit coupling, as our own script fitted them to its levels and r²SCAN's", "program": "The DFT code and BoltzTraP2 26.3.1", "known_error": "In our tests on 16 doped crystals with gaps under 1 eV in r²SCAN, it missed 66 measured coefficients by 20 μV/K in the median, and nine in ten by under 70."}, "notes": ["BoltzTraP2 interpolated the bands from 56 k-points that symmetry leaves distinct, and misses further points near the edges by about 3 meV.", "Each mass is that of one parabolic band with as many electrons and the same conductivity or Seebeck coefficient. Those are of the electrons alone, and count the undoped crystal's own among them.", "While one sign of carrier conducts, the coefficient depends on how the relaxation time changes with energy, and not on its length. The second set of values has scattering in proportion to the density of states, which in doped crystals missed measurements by more, nearly always falling short, and sometimes had the wrong sign.", "The highest power factor is sought among the dopings of 10¹⁷ to 10²¹ per cm³ that give the coefficient the carriers' own sign, and leave the Fermi level within 0.5 eV of the gap.", "Doping only moves the Fermi level in the static crystal's bands, which is crude at 10²¹ per cm³. Phonon drag and polarons are left out, and whether the crystal can be so doped or so heated isn't calculated."], "caution": "Some of these results are doubtful; see the notes after them.", "structure": {"cell": {"a": 10.308}, "sites": [["Rb", "8c", 0.25, 0.25, 0.25], ["Pd", "4a", 0, 0, 0], ["Br", "24e", 0.241, 0, 0]], "relaxed_in": "r²SCAN+rVV10", "starting_structure": "a calculated one from the Materials Project"}, "values": {"net_doping_per_cm3": [1e+18, 1e+19, 1e+20, 1e+21], "seebeck_coefficient_microvolt_per_K": {"300 K": [-478, -284, -114, -29], "600 K": [-571, -374, -188, -55], "900 K": [-616, -428, -236, -77]}, "seebeck_coefficient_with_scattering_by_density_of_states_microvolt_per_K": {"300 K": [-425, -233, -75, 1], "600 K": [-514, -318, -135, -10], "900 K": [-563, -368, -177, -27]}, "conductivity_over_relaxation_time_1e18_per_ohm_m_s": {"300 K": [0.062, 0.62, 5.9, 42], "600 K": [0.057, 0.57, 5.4, 39], "900 K": [0.052, 0.51, 4.9, 36]}, "undoped_seebeck_coefficient_microvolt_per_K": {"600 K": -610, "900 K": -425}, "undoped_seebeck_coefficient_with_scattering_by_density_of_states_microvolt_per_K": {"600 K": -986, "900 K": -679}, "undoped_conductivity_over_relaxation_time_1e18_per_ohm_m_s": {"600 K": 8.7e-05, "900 K": 0.0084}, "undoped_carriers_of_each_sign_per_cm3": {"600 K": 1200000000000000.0, "900 K": 1.3e+17}, "fermi_level_above_the_conduction_band_bottom_eV": {"300 K": [-0.08, -0.02, 0.08, 0.33], "600 K": [-0.22, -0.09, 0.05, 0.31], "900 K": [-0.38, -0.2, 0.0, 0.3]}, "conductivity_mass_in_electron_masses": {"300 K": [0.45, 0.45, 0.48, 0.68], "600 K": [0.49, 0.5, 0.52, 0.72], "900 K": [0.55, 0.55, 0.57, 0.78]}, "seebeck_mass_in_electron_masses": {"300 K": [0.89, 0.89, 0.91, 0.96], "600 K": [0.92, 0.92, 0.93, 0.92], "900 K": [0.93, 0.93, 0.93, 0.88]}, "highest_power_factor_over_relaxation_time_1e10_W_per_m_K2_s": {"300 K": 7.8, "600 K": 20, "900 K": 32}, "doping_at_that_power_factor_per_cm3": {"300 K": 7e+19, "600 K": 2e+20, "900 K": 3e+20}, "seebeck_coefficient_at_that_power_factor_microvolt_per_K": {"300 K": -133, "600 K": -144, "900 K": -157}, "gap_of_these_bands_eV": 1.22}, "ground_state": {"method": "r²SCAN+rVV10", "program": "dft", "energy_above_hull_meV_per_atom": 0, "magnetic_order": "none"}, "notes_on_the_results": {"notes": ["The bands are r²SCAN's, corrected by a fit to HSE06's own levels at 62 k-points. Near the edges the fit misses a point that is left out of it by about 25 meV, on average.", "The bands have a gap of 1.22 eV, against a gap of 0.52 eV in r²SCAN with spin–orbit coupling.", "Within 0.3 eV of their bottom, the conduction bands have minima at X (3 valleys). Near the valence band's top the fit misses one of HSE06's own levels by 128 meV. Valleys with a barrier of under 15 meV between them count as one.", "The undoped values hang on the gap, and the coefficient above all on the assumption that electrons and holes have the same relaxation time. At 600 K they hold only for a perfect crystal, since a real one's defects can outnumber so few carriers. At 600 K the coefficient can be tens of μV/K off, since the sums count no state over 18 kT from the Fermi level. At 300 K the gap is too wide for the sums to give them.", "The remaining notes are on the crystal's structure and ground state.", "In our tests on compounds of Rh, Ir, Pd, Pt or Au with oxygen or a halogen, so narrow a gap in r²SCAN+rVV10 was typically 45 to 65% narrower than HSE06's, which may itself be too wide."]}, "run_times": {"this_property": ["r²SCAN single point, 2 runs (9 atoms): 6 s (4×4×4 k-mesh) and 6 s (5×5×5 k-mesh) on 4 vCPUs (AMD EPYC).", "r²SCAN single point with band energies, 2 runs (9 atoms, 5×5×5 k-mesh): 7 s (bands at 6 k-points) and 11 s (bands at 33 k-points) on 4 vCPUs (AMD EPYC).", "r²SCAN+SOC single point with band energies, 3 runs (9 atoms, 4×4×4 k-mesh): from 9 s (bands at 10 k-points) to 17 s (bands at 57 k-points) on 16 vCPUs (AMD EPYC), summing to 40 s.", "r²SCAN+SOC single point with band energies (9 atoms, 4×4×4 k-mesh, bands at 3 k-points): 11 s on 4 vCPUs (AMD EPYC).", "Gaussian-process model of a hybrid's correction to the bands, 4 runs: 1 to 2 s each on 4 vCPUs (AMD EPYC), summing to 7 s.", "HSE06+SOC single point with band energies, 3 runs (9 atoms, 16 k-points, light settings): from 56 s (bands at 12 k-points) to 1.8 min (bands at 20 k-points) on 16 vCPUs (AMD EPYC), summing to 4.3 min.", "BoltzTraP2, band interpolation and Boltzmann transport (9 atoms, 11 bands, 56 irreducible k-points): 6 s on 4 vCPUs (AMD EPYC).", "BoltzTraP2, band interpolation and search for valleys (9 atoms, 11 bands, 56 irreducible k-points): 3 s on 4 vCPUs (AMD EPYC).", "Together these used 84 vCPU-minutes."]}}